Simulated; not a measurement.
{"material": "amorphous Ge₂₈Sb₇Si₆Te₅₉", "nominal_atomic_percent": {"Ge": 28.0, "Sb": 7.0, "Si": 6.0, "Te": 59.0}, "how_its_cells_were_made": "A learned potential (a NEP) cooled 6 melts of about 100 atoms (starting temperature 1200 K) at 0.7 K/ps, under 0.3 GPa, and another, PET-MAD, annealed them. VASP, in r²SCAN+rVV10 without spin, then relaxed each glass's atoms and volume at 0 K. The melts were cooled under a load, which was chosen to bring six trial glasses near their measured densities. So fast a quench leaves more disorder than a real glass has, and the composition may really crystallise or unmix.", "cell": "Number 4 of 6. One cell's values scatter about the glass's.", "atoms_in_the_cell": {"Ge": 28, "Sb": 8, "Si": 6, "Te": 60}, "structure": {"method": "A learned potential's quench, last relaxed in r²SCAN+rVV10 by our DFT code.", "cubic_cell_side_angstrom": 14.942, "positions_angstrom": {"Ge": [[0.45, 9.33, 9.73], [1.32, 4.95, 10.33], [13.12, 10.91, 9.99], [4.71, 0.98, 13.95], [0.55, 13.14, 10.97], [7.21, 6.75, 9.6], [10.42, 6.61, 13.53], [8.04, 4.01, 6.03], [3.39, 5.18, 13.45], [10.73, 3.96, 11.5], [0.63, 13.96, 0.07], [11.81, 13.56, 0.81], [4.9, 13.65, 4.74], [8.14, 10.11, 7.91], [10.35, 11.13, 7.31], [12.76, 0.86, 10.8], [5.47, 14.4, 7.18], [14.82, 11.08, 2.62], [5.06, 4.24, 8.0], [13.05, 8.47, 3.97], [6.53, 5.5, 14.77], [9.25, 9.08, 1.3], [14.36, 3.07, 10.8], [10.62, 1.8, 1.66], [7.75, 11.25, 1.44], [8.65, 1.35, 13.11], [12.66, 14.43, 8.61], [0.34, 6.06, 2.66]], "Sb": [[6.77, 13.6, 10.69], [10.95, 11.67, 4.67], [10.65, 7.89, 10.17], [2.79, 8.67, 1.43], [4.57, 10.31, 9.24], [10.73, 10.65, 13.01], [2.44, 8.04, 5.58], [5.42, 7.81, 5.82]], "Si": [[3.72, 12.31, 0.55], [14.91, 3.2, 7.14], [9.15, 5.47, 2.51], [11.44, 1.91, 5.44], [7.24, 13.1, 14.81], [2.97, 1.24, 5.58]], "Te": [[10.79, 12.61, 9.43], [7.9, 14.45, 8.2], [9.05, 13.51, 13.09], [7.8, 4.1, 8.68], [8.43, 3.27, 1.54], [4.0, 1.67, 7.89], [10.12, 1.52, 10.61], [2.31, 10.33, 3.8], [4.94, 1.34, 4.05], [12.32, 3.52, 7.21], [6.7, 0.42, 0.81], [2.28, 0.03, 11.8], [10.44, 8.93, 4.16], [7.61, 10.36, 10.4], [11.96, 1.31, 14.39], [4.76, 7.37, 13.87], [5.57, 4.69, 5.32], [8.57, 7.58, 7.44], [1.3, 5.3, 7.7], [0.21, 4.01, 1.05], [0.58, 1.51, 8.85], [9.91, 14.4, 2.54], [0.94, 2.64, 4.85], [12.62, 8.69, 12.19], [8.88, 1.59, 5.37], [7.08, 6.9, 2.16], [1.75, 7.44, 11.12], [5.19, 12.35, 13.4], [3.79, 4.17, 11.06], [12.27, 5.57, 10.03], [12.49, 14.59, 5.97], [8.62, 8.72, 13.55], [4.71, 7.25, 8.48], [13.85, 6.14, 4.84], [14.07, 13.74, 2.41], [2.97, 14.53, 1.4], [4.46, 3.57, 0.29], [11.08, 6.47, 1.28], [8.51, 4.91, 12.56], [1.47, 11.25, 0.05], [2.95, 6.26, 2.97], [13.87, 10.62, 5.26], [12.09, 9.17, 7.99], [14.73, 12.79, 8.42], [4.19, 13.24, 9.3], [2.1, 10.14, 7.64], [6.34, 1.43, 11.61], [5.88, 10.78, 6.72], [11.56, 10.8, 0.79], [0.84, 5.82, 13.92], [12.43, 3.93, 13.49], [0.57, 1.82, 12.94], [5.18, 10.79, 2.09], [9.94, 5.42, 4.9], [1.8, 10.9, 11.43], [12.41, 2.74, 3.26], [13.21, 13.39, 12.21], [2.31, 13.77, 5.56], [7.99, 11.79, 4.05], [14.42, 8.33, 1.55]]}}, "density": {"method": "The volume that VASP's r²SCAN+rVV10 gave after the learned potential's quench.", "known_error": "It was about 4% under the measured density in 32 chalcogenide glasses and films.", "g_per_cm3": 5.39}, "thermal_conductivity": {"method": "Calculated by the harmonic theory of Allen and Feldman, in r²SCAN+rVV10 without spin, by our plane-wave PAW DFT code. That relaxed the cell's atoms again at its volume, to 0.003 eV/Å, and found its force constants by perturbation theory, at 300 eV and Γ. They were interpolated to 4×4×4 wavevectors. The long-ranged forces of the Born charges are left out in this cell, where the filled and empty levels at that k-point, which may be a defect's, lie within 0.5 eV, and the levels there are smeared by 0.05 eV. A mode's diffusivity sums its couplings to the others by the heat flux, and we gave that sum's delta function a Gaussian's standard deviation of 0.3 meV, which is four spacings of the lower half of the modes. The modes have Bose–Einstein statistics, and the structure is frozen at every temperature. Anharmonicity, the long free paths of sound waves, any electrons' heat and a film's interfaces are left out.", "known_error": "It usually reads low, and it failed its check on changes. For about 35 chalcogenide glasses and films at room temperature, it gave a median of about 0.75 of the measured value, and 0.6 to 1.15 for eight in ten. Most bulk selenides read about 0.7, as did Ge₂Sb₂Te₅, the best-measured film, while one laboratory's films and two Te-rich glasses mostly read high. It followed the changes among bulk Ge–Ga–Se glasses, but among like tellurides it did worse than assuming none. Other temperatures are unchecked, and many such glasses soften or crystallise below 600 K.", "at_300_k_w_per_m_k": 0.145, "along_x_y_and_z_at_300_k_w_per_m_k": [0.14, 0.165, 0.131], "by_temperature_w_per_m_k": {"100 K": 0.137, "150 K": 0.142, "200 K": 0.144, "250 K": 0.145, "300 K": 0.145, "400 K": 0.146, "500 K": 0.146, "600 K": 0.146}}, "run_times": ["r²SCAN+rVV10 relaxation, perturbation theory and Allen–Feldman sums in our DFT code (102 atoms): 3,008 s on 16 vCPUs (AMD EPYC)."]}